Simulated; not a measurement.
{"formula": "MgV2O4", "space_group": "Cm", "property": "relaxed structure and formation energy", "method": {"name": "r²SCAN+U (U = 1 eV on V)", "program": "dft", "known_error": "On oxides and halides with a U in our tests, it missed measured formation enthalpies by 0.03 eV per atom and volumes by 1% on average. Its competing phases and elements may have used any of our builds. Put on one zero, their energies agreed within 0.13 meV per atom in nine of ten, but about one magnetic run in fifty ended in another state."}, "notes": ["A learned potential took the relaxation's first steps, and DFT finished it. No distortion of lower symmetry was looked for, except any that an order of spins or orbitals brings, so the crystal may be unstable against one.", "The hull is built from a list of measured and predicted phases of these elements, in the same method. Most of those were relaxed by a learned potential and then loosely by DFT, which in a few left the potential's cell as it was.", "The energies of the metals with a U, and of O₂, F₂ and Cl₂, each have a shift that is fitted to measured formation enthalpies.", "A label such as Mg1 counts that element's sites, in the structure's order.", "The formation energy is relative to hcp Mg, V's fitted energy and O₂'s fitted energy.", "The relaxed crystal is itself among the listed phases, one from the Materials Project.", "Its gap is called direct or indirect in the zone of the magnetic cell, which is twice as large as the crystal's primitive cell and folds its bands.", "In our tests on oxides, the gap in r²SCAN with a U missed measured ones by 0.5 eV on average, and was about as often too wide as too narrow.", "r²SCAN+U can choose the wrong magnetic order, or give one to a crystal that really has none.", "With a U, an order of the d orbitals can distort a crystal far more than it really does."], "caution": "Some of these results are doubtful; see the notes after them.", "structure": {"cell": {"a": 10.288, "b": 5.924, "c": 5.953, "beta": 124.63}, "sites": [["Mg", "2a", 0, 0, 0], ["Mg", "2a", 0.3761, 0, 0.1272], ["V", "2a", 0.0006, 0, 0.4926], ["V", "2a", 0.6218, 0, 0.8655], ["V", "4b", 0.2474, 0.2461, 0.4946], ["O", "2a", 0.243, 0, 0.2673], ["O", "2a", 0.2435, 0, 0.7252], ["O", "2a", 0.7518, 0, 0.2578], ["O", "2a", 0.7535, 0, 0.73], ["O", "4b", 0.0106, 0.2313, 0.2664], ["O", "4b", 0.4907, 0.2645, 0.7328]], "relaxed_in": "r²SCAN+U (U = 1 eV on V)", "before_relaxation": {"source": "a calculated one from the Alexandria database", "space_group": "R3m", "cell": {"a": 6.057, "c": 14.826}, "sites": [["Mg", "3a", 0, 0, 0], ["Mg", "3a", 0, 0, 0.3766], ["V", "3a", 0, 0, 0.6201], ["V", "9b", 0.1691, 0.8309, 0.8307], ["O", "3a", 0, 0, 0.2387], ["O", "3a", 0, 0, 0.7562], ["O", "9b", 0.1551, 0.8449, 0.0868], ["O", "9b", 0.176, 0.824, 0.5779]]}}, "values": {"formation_energy_eV_per_atom": -2.662, "energy_above_hull_meV_per_atom": 38, "band_gap_eV": 1.3, "gap_is_direct": false, "least_direct_gap_eV": 1.37, "density_g_per_cm3": 4.23, "volume_Å3_per_atom": 10.66, "magnetic_order": "antiferromagnetic", "kind_of_order_is_decided_in_this_method": true, "net_moment_μB_per_formula_unit": 0.0, "dimensions_of_bonding": 3, "is_polar": true, "nearest_neighbours_Å": {"V–O": 1.92, "Mg–O": 1.96}, "neighbours": {"Mg1": "6 O at 2.05 to 2.09 Å [MgO₆ octahedron, angles 84 to 96°]", "Mg2": "4 O (2 at 1.96 and 2 at 1.97 Å) [MgO₄ tetrahedron]", "V1 and V3": "6 O at 1.96 to 2.11 Å [VO₆ octahedron, angles 86 to 94°]", "V2": "4 O (3 at 1.92 and 1 at 1.93 Å) [VO₄ tetrahedron]", "O1 and O5": "2 Mg at 1.96 to 2.06 Å and 2 V at 1.96 to 2.01 Å", "O2 and O6": "1 Mg at 1.97 to 2.08 Å and 3 V at 1.92 to 2.06 Å", "O3": "4 V (1 at 1.92, 2 at 2.08 and 1 at 2.11 Å)", "O4": "3 V (1 at 1.93 and 2 at 2.03 Å) and 1 Mg at 2.09 Å"}, "shortest_distances_of_other_pairs_Å": {"V–V": 2.92, "Mg–V": 2.93, "Mg–Mg": 3.47}, "lowest_mixture_of_other_formulas": [{"formula": "V2O3", "space_group": "C2/c", "share_of_atoms": 0.714, "formation_energy_eV_per_atom": -2.517, "structure_is_from": "the Materials Project"}, {"formula": "MgO", "space_group": "Fm-3m", "share_of_atoms": 0.286, "formation_energy_eV_per_atom": -3.047, "structure_is_from": "the Materials Project"}], "energy_above_that_mixture_meV_per_atom": 6}, "measured": ["Measured on MgV2O4 (magnesiocoulsonite, spinel, Fd-3m): density 4.31 g/cm³ (natural mineral).", "Measured on MgV2O4 (spinel, Fd-3m): density 4.246 g/cm³ (X-ray density).", "Measured on MgV2O4 (Fd-3m): volume 10.66 Å³/atom (diffraction)."], "notes_on_the_results": {"notes": ["The crystal's structure is within 0.1 Å of space group R3m.", "The crystal's relaxation began in space group R3m with 14 atoms in the primitive cell, and didn't keep that symmetry.", "Through its 6 O, Mg1 shares edges with 6 V, and corners with 3 Mg (Mg–O–Mg 120°) and 3 V. Through its 4 O, Mg2 shares corners with 3 Mg (Mg–O–Mg 120°) and 9 V. Through their 6 O, V1 and V3 each share edges with 2 Mg and 4 V, and corners with 3 Mg and 3 V (V–O–V 122 to 124°). Through its 4 O, V2 shares corners with 3 Mg and 9 V (V–O–V 122 to 124°).", "The crystal lies 38 meV per atom above another structure of this formula, one from the Materials Project in space group I4_1/a. That structure has a formation energy of −2.700 eV per atom and 10.7 Å³ per atom, and is listed with 14 atoms in its primitive cell. On its own mesh of k-points, that structure's gap is 1.4 eV in r²SCAN+U (a full calculation may find another magnetic order, and a gap that differs by about 1 eV).", "Occupations of the d shells' natural orbitals, out of 1 for each spin, with U = 1 eV on V: V2, majority 0.98 × 2, 0.22 × 2, 0.20 and minority 0.18, 0.17, 0.16, 0.09, 0.08; V1, majority 0.97 × 2, 0.28, 0.22, 0.13 and minority 0.24, 0.20, 0.11, 0.08 × 2; V3, majority 0.98, 0.96, 0.26, 0.24, 0.16 and minority 0.23, 0.21, 0.10, 0.08 × 2.", "The electrons with a U may settle in several states, and this is the lowest that a search found in this cell. The orbitals with a U have less symmetry than the starting structure, and the atoms were free to follow."]}, "run_times": {"relaxation_and_ground_state": ["The learned potential PET-OMat, first guess at the structure, which DFT may not use (14 atoms): 7 s on 4 vCPUs (Intel Xeon).", "r²SCAN+U single point, 12 runs: from 9 s (14 atoms, 4×4×4 k-mesh, light settings) to 41 s (14 atoms, 320 k-points, spin-polarised) on 4 vCPUs (AMD EPYC), summing to 4.3 min.", "r²SCAN+U single point, 7 runs (spin-polarised): from 11 s (28 atoms, 32 k-points, light settings) to 48 s (28 atoms, 200 k-points) on 16 vCPUs (AMD EPYC), summing to 2.6 min.", "r²SCAN+U search for the lowest filling of the orbitals, 2 runs (spin-polarised, light settings): 29 s (28 atoms, 15 k-points) and 91 s (14 atoms, 16 k-points) on 4 vCPUs (AMD EPYC).", "r²SCAN+U relaxation (14 atoms, 4×4×4 k-mesh, spin-polarised, 6 steps): 33 s on 4 vCPUs (AMD EPYC).", "r²SCAN+U relaxation, 2 runs (spin-polarised): 16 s (14 atoms, 4×4×4 k-mesh, 5 steps) and 28 s (28 atoms, 32 k-points, 6 steps) on 16 vCPUs (AMD EPYC).", "r²SCAN+U single point with band energies, 2 runs (28 atoms, 200 k-points, spin-polarised): 40 s (bands at 16 k-points) and 66 s (bands at 77 k-points) on 16 vCPUs (AMD EPYC).", "Together these used 1.8 vCPU-hours."]}}